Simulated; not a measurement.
{"formula": "BaSrCa5", "space_group": "C2/c", "property": "Bader charges", "method": {"name": "r²SCAN, with Bader's analysis of the density", "program": "our DFT code", "known_error": "In our tests on over 100 crystals, our DFT code's and VASP's mean charges of an element differed by 0.01 e in the median, and by about 0.3 e at most, in perchlorates, where our DFT code's match a calculation with all the electrons."}, "notes": ["Sites are numbered by element in the order of the structure's list, and are given only where an element's atoms differ by 0.05 e or more.", "A Bader charge is not an oxidation state: in a salt it's usually smaller, and in an alloy it also counts how the atoms share the space.", "Our own script averages the atoms' charges, and gives any maximum of the density on a bond between two like atoms of a non-metal or metalloid to those atoms."], "caution": "Some of these results are doubtful; see the notes after them.", "structure": {"cell": {"a": 9.6, "b": 11.197, "c": 13.333, "beta": 107.56}, "sites": [["Ba", "4e", 0, 0.233, 0.25], ["Sr", "4c", 0.25, 0.25, 0], ["Ca", "4e", 0, 0.8855, 0.25], ["Ca", "8f", 0.1091, 0.4403, 0.6517], ["Ca", "8f", 0.1778, 0.089, 0.544]], "relaxed_in": "r²SCAN", "starting_structure": "a calculated one from the Alexandria database"}, "values": {"mean_charges_e": null}, "ground_state": {"method": "r²SCAN", "program": "our DFT code", "energy_above_hull_meV_per_atom": 70, "magnetic_order": "none", "kind_of_order_is_decided_in_this_method": false}, "notes_on_the_results": {"notes": ["A run for this analysis departs from the ground state's: a moment differs by 0.21 μB. So one of the two isn't converged, or they are in different states. For that reason its figures, which follow, don't count as the crystal's values.", "Bader charges, in e, as each element's mean: Ba +0.64, Sr +0.84 and Ca −0.30.", "Where an element's atoms differ, their charges by site are: Ca1 −0.99, Ca2 +0.08 and Ca3 −0.32.", "The atoms' regions have mean volumes, in Å³, of: Ba 44.8, Sr 35.6 and Ca 52.3.", "The remaining notes are on the crystal's structure and ground state.", "No moments are counted, by the atomic spheres and the net moment, but the run that gives the ground state's energy is spin-polarised, which the real crystal may not be. Its spin density's absolute value adds up to 0.35 μB per atom. Other results here may be for a state without spin. A rougher run with a net moment of 2 μB held in the primitive cell lay 5.0 meV per atom lower, so a state with moments probably lies lower."]}, "run_times": {"this_property": ["Our DFT code, r²SCAN single point with Bader charges (14 atoms, 144 k-points, spin-polarised): 4.0 min on 16 vCPUs (AMD EPYC)."]}}